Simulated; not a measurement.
{"formula": "Sr2Ag(AsO4)2", "space_group": "C2/m", "property": "band gap and magnetic moments under pressure", "method": {"name": "r²SCAN, from cells of slightly less and more volume with the shape and atoms relaxed, at 0 K", "program": "dft", "known_error": "In our tests of r²SCAN on nine mostly stiff crystals without moments, the gap's dE/d ln V was on average 1.0 eV from the measured one and its dE/dP 7 meV per GPa, though a soft crystal's error per GPa can be many times that, and those tests say nothing of a magnet's slopes."}, "notes": ["The remaining notes are on the crystal's structure and ground state.", "r²SCAN can choose the wrong magnetic order, or give one to a crystal that really has none."], "caution": "Some of these results are doubtful; see the notes after them.", "structure": {"cell": {"a": 12.043, "b": 5.409, "c": 6.699, "beta": 108.06}, "sites": [["Ag", "2a", 0, 0, 0], ["Sr", "4i", 0.3319, 0, 0.2792], ["As", "4i", 0.3494, 0, 0.7798], ["O", "4i", 0.216, 0, 0.6024], ["O", "4i", 0.4536, 0, 0.6644], ["O", "8j", 0.142, 0.2522, 0.0565]], "relaxed_in": "r²SCAN", "starting_structure": "a calculated one, made by putting other elements into a structure from the Materials Project or the Crystallography Open Database and relaxing it with the learned potential PET-OMat"}, "values": {"gap_slope_with_pressure_meV_per_GPa": null, "gap_slope_with_log_volume_eV": null, "least_direct_gap_slope_with_log_volume_eV": null, "log_moment_slope_with_log_volume": null, "hydrostatic_bulk_modulus_GPa": null}, "ground_state": {"method": "r²SCAN", "program": "dft", "energy_above_hull_meV_per_atom": 21, "band_gap_eV": 0.82, "magnetic_order": "antiferromagnetic"}, "notes_on_the_results": {"notes": ["Under pressure the cell has a strain that costs next to nothing, so no slope is given.", "Its elastic constants didn't settle whether the structure is mechanically stable, and these results are for it with its symmetry kept.", "The remaining notes are on the crystal's structure and ground state.", "Without a U, the gap in r²SCAN of a compound with moments on an open d shell can be several times too narrow."]}, "run_times": {"this_property": ["r²SCAN relaxation in a fixed cell, 7 runs (26 atoms, 112 k-points, spin-polarised): from 65 s (2 steps) to 2.0 min (5 steps) on 16 vCPUs (AMD EPYC), summing to 12 min."]}}